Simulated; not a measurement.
{"formula": "FeNi3As2", "space_group": "P-1", "property": "relaxed structure and formation energy", "method": {"name": "r²SCAN", "program": "dft", "known_error": "On magnetic metals in our tests, it missed measured formation enthalpies by 0.08 eV per atom and volumes by 2% on average. Its competing phases and elements may have used any of our builds. Put on one zero, their energies agreed within 0.13 meV per atom in nine of ten, but about one magnetic run in fifty ended in another state."}, "notes": ["A learned potential took the relaxation's first steps, and DFT finished it. No distortion of lower symmetry was looked for, except any that an order of spins or orbitals brings, so the crystal may be unstable against one.", "The hull is built from a list of measured and predicted phases of these elements, in the same method. Most of those were relaxed by a learned potential and then loosely by DFT, which in a few left the potential's cell as it was.", "In our tests the cohesive energies of 22 transition metals missed by 0.4 eV per atom on average, and a compound carries its elements' errors in proportion.", "The states at the Fermi level are averaged over about 0.1 eV.", "A label such as Ni1 counts that element's sites, in the structure's order.", "Our list of phases has no other structure of this formula, so none was compared.", "r²SCAN puts the magnetic metals Cr, Fe and Co too low in energy beside many of their compounds, so one that has been made can seem unstable, most of all where that element is among its competing phases. In our tests, the formation energies of CoSb, Co₂P, Zr₂Co, HfCo₂, FeGe, FeSi and Cr₃Si lay about 0.1 to 0.2 eV per atom above measured ones, but those of Pt's alloys with Cr or Fe (CrPt₃, FePt, FePt₃ and Fe₃Pt) lay about as far below.", "r²SCAN can give a metal moments that are too large, or that the real one lacks, and can choose the wrong order."], "caution": "Some of these results are doubtful; see the notes after them.", "structure": {"cell": {"a": 5.055, "b": 5.16, "c": 6.547, "alpha": 69.77, "beta": 70.56, "gamma": 88.08}, "sites": [["Fe", "2i", 0.235, 0.4981, 0.002], ["Ni", "2i", 0.1406, 0.3825, 0.6621], ["Ni", "2i", 0.2508, 0.0008, 0.0027], ["Ni", "2i", 0.3646, 0.1171, 0.3307], ["As", "2i", 0.1237, 0.8829, 0.7192], ["As", "2i", 0.3833, 0.6274, 0.2738]], "relaxed_in": "r²SCAN", "before_relaxation": {"source": "a calculated one from the Alexandria database", "space_group": "Ibam", "cell": {"a": 5.077, "b": 11.654, "c": 5.15}, "sites": [["Fe", "4a", 0, 0, 0.25], ["Ni", "4b", 0.5, 0, 0.25], ["Ni", "8j", 0.2418, 0.3279, 0], ["As", "8j", 0.2351, 0.1304, 0]]}}, "values": {"formation_energy_eV_per_atom": -0.153, "energy_above_hull_meV_per_atom": 104, "cohesive_energy_eV_per_atom": 4.21, "band_gap_eV": 0.0, "states_at_fermi_level_per_eV_per_atom": 0.53, "unenhanced_sommerfeld_coefficient_mJ_per_K2_per_mol_of_atoms": 1.26, "density_g_per_cm3": 8.43, "volume_Å3_per_atom": 12.54, "magnetic_order": "antiferromagnetic", "kind_of_order_is_decided_in_this_method": true, "net_moment_μB_per_formula_unit": 0.0, "dimensions_of_bonding": 3, "is_polar": false, "nearest_neighbours_Å": {"Ni–As": 2.31, "Fe–Fe": 2.38}, "neighbours": {"Fe": "2 Fe at 2.38 and 2.67 Å, 4 As at 2.40 to 2.46 Å and 6 Ni at 2.56 to 2.68 Å [FeAs₄ tetrahedron, angles 96 to 121°]", "Ni1": "5 As at 2.32 to 2.73 Å, 4 Ni at 2.62 to 2.86 Å and 2 Fe at 2.63 and 2.68 Å", "Ni2": "4 As (2 at 2.38, 1 at 2.41 and 1 at 2.45 Å), 6 Ni at 2.51 to 2.65 Å and 2 Fe at 2.56 and 2.60 Å [NiAs₄ tetrahedron, angles 96 to 117°]", "Ni3": "5 As at 2.31 to 2.67 Å, 2 Fe at 2.62 and 2.67 Å and 4 Ni at 2.63 to 2.88 Å", "As1": "7 Ni at 2.31 to 2.73 Å and 2 Fe at 2.40 and 2.46 Å", "As2": "7 Ni at 2.32 to 2.67 Å and 2 Fe at 2.41 and 2.43 Å"}, "lowest_mixture_of_other_formulas": [{"formula": "Ni11As8", "space_group": "P4_12_12", "share_of_atoms": 0.792, "formation_energy_eV_per_atom": -0.309, "structure_is_from": "the Materials Project"}, {"formula": "Fe8Ni", "space_group": "I4/mmm", "share_of_atoms": 0.161, "formation_energy_eV_per_atom": -0.044, "structure_is_from": "Alexandria"}, {"formula": "FeNi", "space_group": "P4/mmm", "share_of_atoms": 0.048, "formation_energy_eV_per_atom": -0.105, "structure_is_from": "the Materials Project"}], "energy_above_that_mixture_meV_per_atom": 104}, "notes_on_the_results": {"notes": ["The crystal's relaxation began in space group Ibam with 12 atoms in the primitive cell, and didn't keep that symmetry.", "Through its 4 As, Fe shares edges with 2 Fe and 6 Ni, and corners with 16 Ni. Through their 5 As, Ni1 and Ni3 each share edges with 2 Fe and 10 Ni, and corners with 6 Fe and 10 Ni (Ni–As–Ni 119 to 166°). Through its 4 As, Ni2 shares edges with 2 Fe and 6 Ni, and corners with 4 Fe and 12 Ni (Ni–As–Ni 119 to 145°).", "The formation energy is relative to ferromagnetic bcc Fe, ferromagnetic fcc Ni and black As (not its usual form).", "Against the structure on which the magnetic orders were first compared, the lowest one's relaxation strains the crystal by up to 5.5% and shifts atoms by up to 0.28 Å."]}, "run_times": {"relaxation_and_ground_state": ["The learned potential PET-OMat, first guess at the structure, which DFT may not use (12 atoms): 7 s on 4 vCPUs (Intel Xeon).", "r²SCAN single point (12 atoms, 64 k-points, spin-polarised): 70 s on 4 vCPUs (Intel Xeon).", "r²SCAN relaxation, 6 runs: from 18 s (12 atoms, 256 k-points, 8 steps) to 3.5 min (24 atoms, 150 k-points, spin-polarised, 9 steps) on 16 vCPUs (AMD EPYC), summing to 8.2 min.", "r²SCAN single point, 6 runs (12 atoms, light settings): from 13 s (200 k-points) to 34 s (200 k-points, spin-polarised) on 4 vCPUs (Intel Xeon), summing to 2.5 min.", "r²SCAN single point, 13 runs (spin-polarised): from 18 s (24 atoms, 100 k-points, light settings) to 1.8 min (24 atoms, 336 k-points) on 16 vCPUs, summing to 9.5 min.", "r²SCAN single point with band energies, 2 runs (24 atoms, 336 k-points, spin-polarised): 2.4 min (bands at 205 k-points) and 2.9 min (bands at 204 k-points) on 16 vCPUs (AMD EPYC).", "Together these used 6.4 vCPU-hours."]}}